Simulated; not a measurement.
{"formula": "LiBaNpTe3", "space_group": "Cmcm", "property": "magnetic ground state among collinear orders", "method": {"name": "r²SCAN+rVV10", "program": "dft", "known_error": "On compounds of Ce, Yb and the actinides in our tests, it told rightly whether a magnet has a net moment or is an antiferromagnet in 29 of 41, and gave moments to 30 of 43 that have no magnetic order."}, "notes": ["The moments are spins alone, and a site's is that within a sphere whose radius is about 0.4 of its atom's shortest bond.", "The values with spin–orbit coupling rest on a further run, with no atom moved and the spins started along c. All the others leave it out. A small change in an actinide's spin doesn't show that the coupling matters little.", "A partly filled 5f shell has several states in r²SCAN, and a calculation can end in one that is up to 0.1 eV per atom above the lowest, with another gap and another ranking of the magnetic orders.", "The moments on neptunium are the spins alone, without the orbital moment, which opposes the spin and is usually as large or larger. The real moments on neptunium, and their order, may be quite different, or they may vanish.", "The ground state's band edges weren't searched for again with spin–orbit coupling, so its gap with that may be too wide. The ground state's two gaps alone don't show whether spin–orbit coupling has inverted the bands.", "With moments on an open 5f shell, the gap in r²SCAN+rVV10 was typically one to two thirds of HSE06's in our tests, both without spin–orbit coupling, which may narrow them.", "With spin–orbit coupling a gap in r²SCAN+rVV10 is usually too narrow, unless the bands are inverted, so it needn't be nearer the real one than the gap without."], "caution": "Some of these results are doubtful; see the notes after them.", "structure": {"cell": {"a": 4.589, "b": 14.887, "c": 11.702}, "sites": [["Li", "4c", 0, 0.4728, 0.25], ["Ba", "4c", 0, 0.7496, 0.25], ["Np", "4a", 0, 0, 0], ["Te", "4c", 0, 0.0748, 0.25], ["Te", "8f", 0, 0.3612, 0.0624]], "relaxed_in": "r²SCAN+rVV10", "starting_structure": "a calculated one from the Open Quantum Materials Database"}, "values": {"magnetic_order": "antiferromagnetic", "kind_of_order_is_decided_in_this_method": true, "net_moment_μB_per_formula_unit": 0.0, "site_moments_μB": {"Np": [3.84, -3.84]}, "with_spin_orbit": {"sizes_of_spin_moments_μB": {"Np": 3.7}}, "without_it_on_the_same_k_points": {"sizes_of_spin_moments_μB": {"Np": 3.84}}}, "ground_state": {"method": "r²SCAN+rVV10", "program": "dft", "energy_above_hull_meV_per_atom": 0}, "notes_on_the_results": {"notes": ["By their coarse meshes of k-points, the list's energies can be several meV off.", "Spins are parallel out to 4.59 Å, and opposed in all of the Np–Np pairs at 5.85 Å and in all at 7.44 Å. The spins form alternating (011) layers, 4.6 Å apart.", "This is the lowest state found from nine collinear starts. The list's distances and energies, per Np, are from rougher runs with fewer k-points, on the structure relaxed from parallel spins. With the full k-points, and relaxed only where that promised a gain, this state lies 15.8 meV per Np below parallel spins. Relaxing this order promised next to no gain, so its structure is the one to which the parallel start relaxed. The order that is lowest in the list ends 17.1 meV per Np above this one. The list leaves out further states, from −10.0 up."]}}